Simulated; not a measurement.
{"property": "how strain changes a point defect's energies", "host": "WC-type TaN", "formula": "TaN", "defect": "Mo on a site of Ta", "symbol": "Mo_Ta", "method": "Plane-wave PAW DFT, in a supercell of 96 sites with 5×5×4 k-points, Methfessel–Paxton smearing of 0.2 eV and the defect's own symmetry, at 0 K and without vibrations, dispersion or spin–orbit coupling. It started on that site and was rattled and relaxed, and no other site was searched. PBEsol relaxed the atoms to 0.005 eV/Å without strain, and to 0.01 at each strain of the series. r²SCAN and RPBE each moved the atoms again, without strain. Each method has its own lattice and elastic constants, and its cutoff's middle is 510 eV in PBEsol, 570 eV in r²SCAN and 510 eV in RPBE. Each relaxed cell was searched for lower electronic states of that symmetry. A strained one starts from the unstrained structure and magnetic order, so another form may come lower under strain. Dipoles come from the stress less the perfect supercell's, averaged over the defect's own symmetry.", "known_error": "On about 4×4×4 k-points the main method (PBEsol, or RPBE in Fe, Co and Ni) missed 63 measured volumes of solutes and vacancies in elemental metals by just over 25% of their mean size on average, with every clear sign right, which narrowly fails a mark that was set beforehand. It was worst in iron and for both vacancies that were checked, whose contractions came out about twice the measured ones. No compound was checked. The series' departures from straight lines depend on the k-mesh, and are unsure.", "definitions": "Strain and stress are positive in tension. The conventional cell's a lies along x and its b in the plane of x and y, and tensors are listed as xx, yy, zz, yz, xz and xy. The elastic dipole is minus the formation energy's slope in the strain, with the atoms' chemical potentials fixed. The relaxation volume is that energy's slope in the pressure, where 1 Å³ is 6.24 meV/GPa. It's the crystal's change of volume at a fixed number of sites. An atom's listed neighbours are only its nearest, and may leave out bonds that are over about a tenth longer. Under biaxial strain the crystal is a film on the named plane with a free face, and under uniaxial stress a bar along the named direction with free sides, both by linear elasticity.", "notes": ["In this host the slopes under biaxial strain or uniaxial stress may depend on the k-mesh. In three of eight repeats on a finer k-mesh in non-cubic metals, a single defect's slope under biaxial strain or uniaxial stress moved by 12 to 17%, while its volume held.", "In r²SCAN the program doubted the state or energy of the defect (carriers_across_gap).", "At some strains the program doubted the state or energy of the defect (carriers_across_gap)."], "host_crystal": {"space_group": "P-6m2", "a_b_c_Å": {"PBEsol": [2.924, 2.924, 2.871], "r²SCAN": [2.936, 2.936, 2.885], "RPBE": [2.964, 2.964, 2.913]}, "volume_per_atom_Å3": {"PBEsol": 10.63, "r²SCAN": 10.77, "RPBE": 11.08}, "bulk_modulus_GPa": {"PBEsol": 359, "r²SCAN": 356, "RPBE": 319}, "elastic_constants_in_PBEsol_GPa": {"C11": 666, "C12": 216, "C13": 156, "C33": 852, "C44": 254, "C66": 225}}, "structure_in_PBEsol": {"point_group_within_0.04_Å": "-6m2", "in_words": "One Mo has 6 N at 2.21 Å, and lies on a site of Ta, which in the perfect crystal has 6 neighbours at a mean 2.22 Å.", "nearest_atoms_Å": ["Mo 0.00 0.00 0.00", "N 0.00 1.69 -1.43", "N 1.46 -0.84 -1.43", "N -1.46 -0.84 -1.43", "N 0.00 1.69 1.43", "N 1.46 -0.84 1.43", "N -1.46 -0.84 1.43"]}, "Bader_charges_and_volumes_in_PBEsol": "Mo +1.09 e and 12.3 Å³; the perfect host's N -1.57 e and 9.6 Å³; the perfect host's Ta +1.57 e and 11.6 Å³", "elastic_dipole_eV": {"PBEsol": [-3.3, -3.3, -5.2, 0.0, 0.0, 0.0], "r²SCAN": [-3.2, -3.2, -4.5, 0.0, 0.0, 0.0], "RPBE": [-3.0, -3.0, -4.7, 0.0, 0.0, 0.0]}, "relaxation_volume_Å3": {"PBEsol": -1.7, "r²SCAN": -1.6, "RPBE": -1.8}, "slopes_of_the_formation_energy": {"meV_per_%_of_biaxial_strain": {"(0 0 1)": {"PBEsol": 47, "r²SCAN": 49, "RPBE": 44}}, "meV_per_%_of_strain_under_uniaxial_stress": {"[1 0 0]": {"PBEsol": 17, "r²SCAN": 17, "RPBE": 16}}}, "agreement_of_the_methods": "Each of the defect's volumes and slopes has 3 methods. Of the 3 that aren't close to zero, they agree on every sign, and their range is a median 10% of the largest size.", "series_in_PBEsol": {"hydrostatic_pressure": {"volume_change_%": [-1.5, 0.0, 1.5], "pressure_GPa": [5.57, 0.0, -5.19], "defect": {"change_in_formation_energy_meV": [-60, 0, 57], "mean_distance_from_Mo_to_its_6_nearest_N_Å": [2.198, 2.21, 2.221]}}, "biaxial_strain_on_(0 0 1)": {"strain_%": [-2.0, -1.0, 0.0, 1.0, 2.0], "stress_GPa": [-17.87, -8.59, 0.0, 7.93, 15.24], "volume_change_per_unit_strain": 1.63, "defect": {"change_in_formation_energy_meV": [-106, -50, 0, 43, 79], "mean_distance_from_Mo_to_its_6_nearest_N_Å": [2.188, 2.199, 2.21, 2.221, 2.232]}}, "uniaxial_stress_along_[1 0 0]": {"strain_%": [-1.0, 0.0, 1.0], "stress_GPa": [-6.01, 0.0, 5.63], "volume_change_per_unit_strain": 0.58, "defect": {"change_in_formation_energy_meV": [-14, 0, 20], "mean_distance_from_Mo_to_its_6_nearest_N_Å": [2.206, 2.21, 2.214]}}}, "run_times": ["PBEsol relaxation, in the DFT code (96 atoms): 35 s on 32 vCPUs (Intel Xeon).", "PBEsol relaxation and search for lower states of the perfect supercell, in the DFT code (96 atoms): 102 s on 32 vCPUs (AMD EPYC).", "PBEsol relaxation and search for lower states, in the DFT code (96 atoms): 326 s on 32 vCPUs (Intel Xeon).", "PBEsol relaxations and searches for lower states under strain of the perfect supercell, in the DFT code, 3 runs (96 atoms): 244 to 500 s each on 32 vCPUs (AMD EPYC).", "PBEsol relaxations and searches for lower states under strain, in the DFT code, 3 runs (96 atoms): 1,292 to 2,442 s each on 32 vCPUs (Intel Xeon).", "r²SCAN relaxation and search for lower states of the perfect supercell, in the DFT code (96 atoms): 177 s on 32 vCPUs (AMD EPYC).", "r²SCAN relaxation and search for lower states, in the DFT code (96 atoms): 1,246 s on 32 vCPUs (Intel Xeon).", "RPBE relaxation and search for lower states of the perfect supercell, in the DFT code (96 atoms): 99 s on 32 vCPUs (AMD EPYC).", "RPBE relaxation and search for lower states, in the DFT code (96 atoms): 715 s on 32 vCPUs (AMD EPYC 9755)."]}